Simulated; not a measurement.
{"series": "the reactions of one O vacancy (at O257, a vacancy of O) in a stack of amorphous HfO₂ on amorphous InGa₃Zn₂O₈, by the reagent", "what_changes": "the reagent", "about": "These values are gathered from the members' own records, and the series may have further members that aren't given here. A pair of members is compared in the methods that have both. The methods disagree on it if two put it in opposite orders, each by more than any stated margin, and it's otherwise too close to tell if one is within that margin. Signs are counted likewise. A percentage is null where the mean size is within the margin. Agreement between methods doesn't show that they're right.", "quantities": [{"quantity": "the barrier from the start, in eV", "methods_and_checks": [{"for": ["H that leaves", "a proton that strips its H"], "about": "Plane-wave PAW DFT, with waves that fade out about a cutoff of 510 eV and end at 561, the one k-point (¼, ¼, ¼) and 0.01 eV of Gaussian smearing. A learned potential proposed each route, and r²SCAN and HSE06 each relaxed its ends and its elastic band, unless a member's note says otherwise. The other hybrids are single points on HSE06's path, and the other functionals on r²SCAN's. Each member has its own lowest route, so the partner atoms can differ, as well as what the series changes. A route has a start and an end. Each is this route's own local minimum, with the reactants or the products side by side, and their lowest form can lie well under it. Against 10 measured activation energies of H₂'s reaction with dangling bonds and of the H's loss, with zero-point terms, HSE06 was 0.35 eV off on average (16% of their size). That missed our marks, but beat predicting no change between like cases. The others' mean misses were: HISS 0.36 eV (17%), r²SCAN 0.39 eV (18%). At the Si and Ge of a channel, its barriers counted from H₂ in the gas were on average 0.33 eV too low (21%), and its energies to free an H atom 0.48 eV too high (18%). Some of the measured barriers count from H₂ dissolved in the oxide, which could move that first error by 0.1 eV (6%) either way. Those are all in Si, SiGe, SiC or SiO₂, and no other material's, passivant's or step's energy was checked."}, {"for": ["H₂"], "about": "Plane-wave PAW DFT, with waves that fade out about a cutoff of 510 eV and end at 561, the one k-point (¼, ¼, ¼) and 0.01 eV of Gaussian smearing. A learned potential proposed each route, and r²SCAN and HSE06 each relaxed its ends and its elastic band, unless a member's note says otherwise. The other hybrids are single points on HSE06's path, and the other functionals on r²SCAN's. Each member has its own lowest route, so the partner atoms can differ, as well as what the series changes. A route has a start and an end. Each is this route's own local minimum, with the reactants or the products side by side, and their lowest form can lie well under it. A site alone was relaxed once from the clean stack's structure, with no search for lower forms. Against 10 measured activation energies of H₂'s reaction with dangling bonds and of the H's loss, with zero-point terms, HSE06 was 0.35 eV off on average (16% of their size). That missed our marks, but beat predicting no change between like cases. The others' mean misses were: HISS 0.36 eV (17%), r²SCAN 0.39 eV (18%). At the Si and Ge of a channel, its barriers counted from H₂ in the gas were on average 0.33 eV too low (21%), and its energies to free an H atom 0.48 eV too high (18%). Some of the measured barriers count from H₂ dissolved in the oxide, which could move that first error by 0.1 eV (6%) either way. Those are all in Si, SiGe, SiC or SiO₂, and no other material's, passivant's or step's energy was checked."}], "members": [{"member": "H that leaves", "note": "The step is H in the O vacancy → the vacancy + H on a nearby anion, in a cell of charge +1.", "HSE06": 0.85, "HISS": 1.04, "r²SCAN": 0.81}, {"member": "H₂", "note": "The step is the O vacancy + H₂ → 2 H on its cations. In HSE06 and r²SCAN the program warned that an end may lie above its minimum, which would make the barrier from it too low. In HSE06 an atom over 5 Å away moves by over 0.4 Å between the ends, so the energies may include a change in the stack itself. In r²SCAN the path passes a well of at least 0.74 eV, which may come from a detour of the band, and only one of its tops was climbed. In r²SCAN another route's end, with the products placed otherwise, lies 0.50 eV under this one's, so the barrier from there is that much higher.", "HSE06": 1.44, "HISS": 1.56, "r²SCAN": 1.41, "r²SCAN+rVV10": 1.42, "RPBE": 1.38}, {"member": "a proton that strips its H", "note": "The step is H in the O vacancy + H on a nearby anion → the vacancy + H₂, in a cell of charge +2. In HSE06 and r²SCAN the end's H₂ is stretched, so it is bound to the site and not free. In HSE06 and r²SCAN the end lies under 0.03 eV below the top, and so is hardly a minimum. In r²SCAN another route's start, with the reactants placed otherwise, lies 0.24 eV under this one's, so the barrier from there is that much higher.", "HSE06": 1.12, "HISS": 1.27, "r²SCAN": 1.03}], "agreement": {"margin": 0.05, "all methods": {"on_each_member's_sign": {"agree": 3, "disagree": 0}, "on_each_pair's_order": {"agree": 3, "disagree": 0}}, "HISS against HSE06": {"on_each_member's_sign": {"agree": 3, "disagree": 0}, "on_each_pair's_order": {"agree": 3, "disagree": 0}, "mean_difference": 0.153, "mean_absolute_difference_as_percent_of_the_mean_size": 13.5, "mean_absolute_difference_in_changes_between_members_as_percent_of_their_mean_size": 11.9}, "r²SCAN against HSE06": {"on_each_member's_sign": {"agree": 3, "disagree": 0}, "on_each_pair's_order": {"agree": 3, "disagree": 0}, "mean_difference": -0.0533, "mean_absolute_difference_as_percent_of_the_mean_size": 4.7, "mean_absolute_difference_in_changes_between_members_as_percent_of_their_mean_size": 10.2}}}, {"quantity": "the reverse barrier, in eV", "methods_and_checks": [{"for": ["H that leaves", "a proton that strips its H"], "about": "Plane-wave PAW DFT, with waves that fade out about a cutoff of 510 eV and end at 561, the one k-point (¼, ¼, ¼) and 0.01 eV of Gaussian smearing. A learned potential proposed each route, and r²SCAN and HSE06 each relaxed its ends and its elastic band, unless a member's note says otherwise. The other hybrids are single points on HSE06's path, and the other functionals on r²SCAN's. Each member has its own lowest route, so the partner atoms can differ, as well as what the series changes. A route has a start and an end. Each is this route's own local minimum, with the reactants or the products side by side, and their lowest form can lie well under it. Against 10 measured activation energies of H₂'s reaction with dangling bonds and of the H's loss, with zero-point terms, HSE06 was 0.35 eV off on average (16% of their size). That missed our marks, but beat predicting no change between like cases. The others' mean misses were: HISS 0.36 eV (17%), r²SCAN 0.39 eV (18%). At the Si and Ge of a channel, its barriers counted from H₂ in the gas were on average 0.33 eV too low (21%), and its energies to free an H atom 0.48 eV too high (18%). Some of the measured barriers count from H₂ dissolved in the oxide, which could move that first error by 0.1 eV (6%) either way. Those are all in Si, SiGe, SiC or SiO₂, and no other material's, passivant's or step's energy was checked."}, {"for": ["H₂"], "about": "Plane-wave PAW DFT, with waves that fade out about a cutoff of 510 eV and end at 561, the one k-point (¼, ¼, ¼) and 0.01 eV of Gaussian smearing. A learned potential proposed each route, and r²SCAN and HSE06 each relaxed its ends and its elastic band, unless a member's note says otherwise. The other hybrids are single points on HSE06's path, and the other functionals on r²SCAN's. Each member has its own lowest route, so the partner atoms can differ, as well as what the series changes. A route has a start and an end. Each is this route's own local minimum, with the reactants or the products side by side, and their lowest form can lie well under it. A site alone was relaxed once from the clean stack's structure, with no search for lower forms. Against 10 measured activation energies of H₂'s reaction with dangling bonds and of the H's loss, with zero-point terms, HSE06 was 0.35 eV off on average (16% of their size). That missed our marks, but beat predicting no change between like cases. The others' mean misses were: HISS 0.36 eV (17%), r²SCAN 0.39 eV (18%). At the Si and Ge of a channel, its barriers counted from H₂ in the gas were on average 0.33 eV too low (21%), and its energies to free an H atom 0.48 eV too high (18%). Some of the measured barriers count from H₂ dissolved in the oxide, which could move that first error by 0.1 eV (6%) either way. Those are all in Si, SiGe, SiC or SiO₂, and no other material's, passivant's or step's energy was checked."}], "members": [{"member": "H that leaves", "note": "The step is H in the O vacancy → the vacancy + H on a nearby anion, in a cell of charge +1.", "HSE06": 1.18, "HISS": 1.32, "r²SCAN": 1.09}, {"member": "H₂", "note": "The step is the O vacancy + H₂ → 2 H on its cations. In HSE06 and r²SCAN the program warned that an end may lie above its minimum, which would make the barrier from it too low. In HSE06 an atom over 5 Å away moves by over 0.4 Å between the ends, so the energies may include a change in the stack itself. In r²SCAN the path passes a well of at least 0.74 eV, which may come from a detour of the band, and only one of its tops was climbed. In r²SCAN another route's end, with the products placed otherwise, lies 0.50 eV under this one's, so the barrier from there is that much higher.", "HSE06": 0.45, "HISS": 0.54, "r²SCAN": 0.41, "r²SCAN+rVV10": 0.4, "RPBE": 0.32}, {"member": "a proton that strips its H", "note": "The step is H in the O vacancy + H on a nearby anion → the vacancy + H₂, in a cell of charge +2. In HSE06 and r²SCAN the end's H₂ is stretched, so it is bound to the site and not free. In HSE06 and r²SCAN the end lies under 0.03 eV below the top, and so is hardly a minimum. In r²SCAN another route's start, with the reactants placed otherwise, lies 0.24 eV under this one's, so the barrier from there is that much higher.", "HSE06": 0.02, "HISS": 0.03, "r²SCAN": 0.01}], "agreement": {"margin": 0.05, "all methods": {"on_each_member's_sign": {"agree": 2, "disagree": 0, "too_close_to_tell": 1}, "on_each_pair's_order": {"agree": 3, "disagree": 0}}, "HISS against HSE06": {"on_each_member's_sign": {"agree": 2, "disagree": 0, "too_close_to_tell": 1}, "on_each_pair's_order": {"agree": 3, "disagree": 0}, "mean_difference": 0.08, "mean_absolute_difference_as_percent_of_the_mean_size": 14.5, "mean_absolute_difference_in_changes_between_members_as_percent_of_their_mean_size": 11.2}, "r²SCAN against HSE06": {"on_each_member's_sign": {"agree": 2, "disagree": 0, "too_close_to_tell": 1}, "on_each_pair's_order": {"agree": 3, "disagree": 0}, "mean_difference": -0.0467, "mean_absolute_difference_as_percent_of_the_mean_size": 8.5, "mean_absolute_difference_in_changes_between_members_as_percent_of_their_mean_size": 6.9}}}, {"quantity": "the reaction energy, in eV", "methods_and_checks": [{"for": ["H that leaves", "a proton that strips its H"], "about": "Plane-wave PAW DFT, with waves that fade out about a cutoff of 510 eV and end at 561, the one k-point (¼, ¼, ¼) and 0.01 eV of Gaussian smearing. A learned potential proposed each route, and r²SCAN and HSE06 each relaxed its ends and its elastic band, unless a member's note says otherwise. The other hybrids are single points on HSE06's path, and the other functionals on r²SCAN's. Each member has its own lowest route, so the partner atoms can differ, as well as what the series changes. A route has a start and an end. Each is this route's own local minimum, with the reactants or the products side by side, and their lowest form can lie well under it. Against 10 measured activation energies of H₂'s reaction with dangling bonds and of the H's loss, with zero-point terms, HSE06 was 0.35 eV off on average (16% of their size). That missed our marks, but beat predicting no change between like cases. The others' mean misses were: HISS 0.36 eV (17%), r²SCAN 0.39 eV (18%). At the Si and Ge of a channel, its barriers counted from H₂ in the gas were on average 0.33 eV too low (21%), and its energies to free an H atom 0.48 eV too high (18%). Some of the measured barriers count from H₂ dissolved in the oxide, which could move that first error by 0.1 eV (6%) either way. Those are all in Si, SiGe, SiC or SiO₂, and no other material's, passivant's or step's energy was checked."}, {"for": ["H₂"], "about": "Plane-wave PAW DFT, with waves that fade out about a cutoff of 510 eV and end at 561, the one k-point (¼, ¼, ¼) and 0.01 eV of Gaussian smearing. A learned potential proposed each route, and r²SCAN and HSE06 each relaxed its ends and its elastic band, unless a member's note says otherwise. The other hybrids are single points on HSE06's path, and the other functionals on r²SCAN's. Each member has its own lowest route, so the partner atoms can differ, as well as what the series changes. A route has a start and an end. Each is this route's own local minimum, with the reactants or the products side by side, and their lowest form can lie well under it. A site alone was relaxed once from the clean stack's structure, with no search for lower forms. Against 10 measured activation energies of H₂'s reaction with dangling bonds and of the H's loss, with zero-point terms, HSE06 was 0.35 eV off on average (16% of their size). That missed our marks, but beat predicting no change between like cases. The others' mean misses were: HISS 0.36 eV (17%), r²SCAN 0.39 eV (18%). At the Si and Ge of a channel, its barriers counted from H₂ in the gas were on average 0.33 eV too low (21%), and its energies to free an H atom 0.48 eV too high (18%). Some of the measured barriers count from H₂ dissolved in the oxide, which could move that first error by 0.1 eV (6%) either way. Those are all in Si, SiGe, SiC or SiO₂, and no other material's, passivant's or step's energy was checked."}], "members": [{"member": "H that leaves", "note": "The step is H in the O vacancy → the vacancy + H on a nearby anion, in a cell of charge +1.", "HSE06": -0.34, "HISS": -0.28, "r²SCAN": -0.29}, {"member": "H₂", "note": "The step is the O vacancy + H₂ → 2 H on its cations. In HSE06 and r²SCAN the program warned that an end may lie above its minimum, which would make the barrier from it too low. In HSE06 an atom over 5 Å away moves by over 0.4 Å between the ends, so the energies may include a change in the stack itself. In r²SCAN the path passes a well of at least 0.74 eV, which may come from a detour of the band, and only one of its tops was climbed. In r²SCAN another route's end, with the products placed otherwise, lies 0.50 eV under this one's, so the barrier from there is that much higher.", "HSE06": 0.99, "HISS": 1.02, "r²SCAN": 1.0, "r²SCAN+rVV10": 1.01, "RPBE": 1.06}, {"member": "a proton that strips its H", "note": "The step is H in the O vacancy + H on a nearby anion → the vacancy + H₂, in a cell of charge +2. In HSE06 and r²SCAN the end's H₂ is stretched, so it is bound to the site and not free. In HSE06 and r²SCAN the end lies under 0.03 eV below the top, and so is hardly a minimum. In r²SCAN another route's start, with the reactants placed otherwise, lies 0.24 eV under this one's, so the barrier from there is that much higher.", "HSE06": 1.1, "HISS": 1.24, "r²SCAN": 1.02}], "agreement": {"margin": 0.05, "all methods": {"on_each_member's_sign": {"agree": 3, "disagree": 0}, "on_each_pair's_order": {"agree": 2, "disagree": 0, "too_close_to_tell": 1}}, "HISS against HSE06": {"on_each_member's_sign": {"agree": 3, "disagree": 0}, "on_each_pair's_order": {"agree": 3, "disagree": 0}, "mean_difference": 0.0767, "mean_absolute_difference_as_percent_of_the_mean_size": 9.5, "mean_absolute_difference_in_changes_between_members_as_percent_of_their_mean_size": 7.6}, "r²SCAN against HSE06": {"on_each_member's_sign": {"agree": 3, "disagree": 0}, "on_each_pair's_order": {"agree": 2, "disagree": 0, "too_close_to_tell": 1}, "mean_difference": -0.00667, "mean_absolute_difference_as_percent_of_the_mean_size": 5.8, "mean_absolute_difference_in_changes_between_members_as_percent_of_their_mean_size": 9.0}}}]}